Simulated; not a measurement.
{"formula": "BaO", "space_group": "Fm-3m", "property": "the optical frequencies, with the atoms that move in each", "method": {"name": "lattice dynamics at Γ, starting from the crystal as relaxed in LDA", "program": "our DFT code", "run_in": "LDA", "as_run": ["Our DFT code calculated the vibrations at Γ by perturbation theory in LDA, for the relaxed crystal."], "in_general": "The harmonic frequencies at the zone centre of the primitive cell are calculated in the ground state's own method and magnetic order, for a metal or an insulator. They leave out the longitudinal shift, anharmonicity and the rest of the zone, so they can't show that a crystal is stable. Against 15 or more crystals' measurements, r²SCAN's and HSE06's highest frequency was typically 2 or 3% off, more if soft. Our DFT code gives the force constants, or VASP the forces on displaced atoms, from which our own scripts take them. The scripts impose the crystal's symmetry and the acoustic sum rule, and find the modes."}, "notes": ["Our DFT code calculated the vibrations at Γ by perturbation theory in LDA, for the relaxed crystal."], "values": {"lowest_optical_vibration_at_Γ_in_cm⁻¹": 86, "highest_vibration_at_Γ_without_the_longitudinal_shift_in_cm⁻¹": 86}, "structure": {"cell": {"a": 5.434}, "sites": [["Ba", "4a", 0, 0, 0], ["O", "4b", 0.5, 0.5, 0.5]], "relaxed_in": "LDA", "starting_structure": "a measured one from the Crystallography Open Database"}, "notes_on_the_results": {"notes": ["Optical vibrations at Γ in cm⁻¹: 86 (×3). Its kinetic energy is 90% O and 10% Ba. In a polar crystal these are the transverse frequencies.", "Each element's frequency in cm⁻¹, if one of its atoms moved in every primitive cell, all in step, with the other atoms held, as a root mean square over sites and directions: Ba 28 and O 81. That leaves out the forces between an atom and its own copies, the nearest 3.8 Å away, so an atom that moved alone could be far faster. The root mean square of all the frequencies at Γ, with the three acoustic ones as zero, is 61 cm⁻¹."]}, "run_times": {"this_calculation": ["Our DFT code, LDA DFPT Γ-point phonons with their ground state (2 atoms, 7×7×7 k-mesh): 2 s on 4 vCPUs (Intel Xeon)."]}}